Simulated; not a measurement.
{"formula": "Ba3InSn2O9", "space_group": "P-3m1", "property": "magnetic ground state among collinear orders", "method": {"name": "r²SCAN", "program": "dft", "known_error": "On oxides and halides that come out as metals without a U in our tests, it told rightly whether a magnet has a net moment or is an antiferromagnet in 25 of 44, and gave moments to 32 of 38 that have no magnetic order. Its competing phases and elements may have used any of our builds. Put on one zero, their energies agreed within 0.13 meV per atom in nine of ten, but about one magnetic run in fifty ended in another state."}, "notes": ["The moments are spins alone, and a site's is that within a sphere whose radius is about 0.4 of its atom's shortest bond.", "A label such as O1 counts that element's sites, in the structure's order.", "The values with spin–orbit coupling rest on a further run, with no atom moved and the spins started along c. All the others leave it out.", "r²SCAN can give a metal moments that are too large, or that the real one lacks, and can choose the wrong order."], "caution": "Some of these results are doubtful; see the notes after them.", "values": {"magnetic_order": "ferromagnetic", "kind_of_order_is_decided_in_this_method": false, "net_moment_μB_per_formula_unit": 1.0, "magnetisation_T": 0.053, "site_moments_μB": {"O1": 0.06, "O2": 0.13}, "spin_polarisation_at_fermi_level_percent": -94, "whole_band_gap_of_the_insulating_spin_eV": 2.43, "with_spin_orbit": {"net_spin_moment_μB_per_formula_unit": 1.0}, "without_it_on_the_same_k_points": {"net_spin_moment_μB_per_formula_unit": 1.0}, "list_of_orders": [{"order": "parallel spins", "energy_meV_per_magnetic_atom": 0}, {"order": "no moments", "energy_meV_per_magnetic_atom": 5.1}]}, "structure": {"cell": {"a": 5.895, "c": 7.253}, "sites": [["Ba", "1a", 0, 0, 0], ["Ba", "2d", "1/3", "2/3", 0.3375], ["In", "1b", 0, 0, 0.5], ["Sn", "2d", "1/3", "2/3", 0.8369], ["O", "3e", 0.5, 0, 0], ["O", "6i", 0.1705, 0.8295, 0.6725]], "relaxed_in": "r²SCAN", "starting_structure": "a calculated one from the Alexandria database"}, "ground_state": {"method": "r²SCAN", "program": "dft", "energy_above_hull_meV_per_atom": 42}, "notes_on_the_results": {"notes": ["By their coarse meshes of k-points, the list's energies can be several meV off.", "The polarisation is averaged over about 0.1 eV, and is negative since it favours the minority spin.", "The magnetic order is undecided, since a rougher run with opposed spins, which are slight within the atomic spheres, ended near or below parallel spins and wasn't followed up. The values are for the lowest of the other states.", "No state is clearly lower than this one, of those found from seven collinear starts. The list's distances and energies, per magnetic atom, are from rougher runs with fewer k-points, on the structure relaxed from parallel spins. With the two compared states relaxed and with the full k-points, the best other state lies 5.3 meV per magnetic atom higher. One rougher run, whose opposed spins are slight within the atomic spheres, ended 2.9 meV per magnetic atom above parallel spins, and isn't counted among the other states. So parallel spins may lead by less or not at all. The atoms that count as magnetic here are 2/3 of the O.", "The ground state's Fermi level lies about 0.2 eV below a gap of about 2.1 eV, with 1 hole between them for every 15 atoms. It is a half-metal, with its gap in the majority spin. The polarisation's average reaches an edge of that gap, so the polarisation isn't a half-metal's 100% in the other spin, and the crystal may only be near one. The crystal's carriers and moments are those of holes in its anions' p bands. A functional without exact exchange spreads such holes too far, and so can a hybrid on the same symmetric structure. A real crystal would probably trap them, on single anions or in bonds between two, and not be a magnetic metal."]}}